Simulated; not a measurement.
{"formula": "Sc2Co5ZnSi2", "space_group": "P4/mbm", "property": "altermagnetism and spin splitting", "method": {"name": "r²SCAN", "program": "The DFT code and BoltzTraP2 26.3.1", "known_error": "Its classing of a given order agreed with a second analysis for all 137 antiferromagnets in our tests, and r²SCAN overstated the largest splitting by 40% in the one metal that we set against photoemission (Yang et al., arXiv:2405.12575)."}, "notes": ["The remaining notes are on the crystal's structure and ground state.", "r²SCAN puts the magnetic metals Cr, Fe and Co too low in energy beside many of their compounds, so one that has been made can seem unstable, most of all where that element is among its competing phases.", "r²SCAN can give a metal moments that are too large, or that the real one lacks, and can choose the wrong order."], "structure": {"cell": {"a": 9.122, "c": 3.157}, "sites": [["Sc", "4g", 0.174, 0.674, 0], ["Co", "2c", 0, 0.5, 0.5], ["Co", "8j", 0.0664, 0.2094, 0.5], ["Zn", "2a", 0, 0, 0], ["Si", "4g", 0.3771, 0.8771, 0]], "relaxed_in": "r²SCAN", "starting_structure": "a calculated one from the Alexandria database"}, "values": {"is_altermagnet": true, "largest_spin_moment_within_a_sphere_μB": 1.04, "wave_type": "d", "mean_splitting_in_the_top_1_eV_of_filled_states_eV": 0.037, "mean_splitting_in_the_bottom_1_eV_of_empty_states_eV": 0.034, "largest_splitting_in_those_filled_states_eV": 0.242, "largest_spin_polarisation_of_a_current_percent": 35, "is_clearly_below_other_sorts_of_order": false, "best_other_order_less_best_altermagnet_meV_per_magnetic_atom": 2.5}, "ground_state": {"method": "r²SCAN", "program": "dft", "energy_above_hull_meV_per_atom": 120, "magnetic_order": "antiferromagnetic"}, "notes_on_the_results": {"notes": ["In the calculated order, spins are opposed in all of the Co2–Co2 pairs at 2.83 Å and in all at 2.89 Å. An element's sites are numbered as they come in the structure. The real crystal's pattern can be another.", "It is an altermagnet, of d-wave type. No translation or inversion takes one spin's atoms to the other's, but a fourfold rotation does. So the two spins' bands are split, with a sign that changes across two surfaces through Γ. Of the orders that were searched, the best that isn't an altermagnet lies 19 meV per magnetic atom higher. That compares the best order of each sort on the structure and k-points of the search's rougher runs, and so leaves out what each gains by relaxing. An order that alternates from cell to cell is no altermagnet. For each of the 5 distinct ways to double the cell, the one that is most like this order was also run, with no atom moved from this order's own relaxed structure. The lowest of those, which alternates across the (100) planes, lies within 4 meV per magnetic atom of it, which is too close to rank. The energy that is given for the best other order counts the lowest of the doubled cells too.", "The splittings leave out spin–orbit coupling, and are between each band and the same band of the other spin at its k-point. A mean splitting is over a mesh of 251 k-points that is skewed to keep off the planes where symmetry allows no splitting. The largest splitting found in the top 1 eV of the filled states is 0.24 eV, between −0.77 and −0.52 eV from the Fermi level, at a point near k = (0.4, 0, 0.47). Bands are paired in order of energy, which understates a splitting where they cross. By BoltzTraP2, at 300 K and with one relaxation time for both spins, a current is polarised by up to 35%, one way along [0 1 0] and the other way along [1 0 0]. Here k is in the reciprocal axes of the conventional cell."]}, "run_times": {"this_property": ["r²SCAN single point with band energies (20 atoms, 324 k-points, bands at 125 k-points, spin-polarised): 69 s on 16 vCPUs (Intel Xeon).", "BoltzTraP2, band interpolation and Boltzmann transport for one spin (20 atoms, 10 bands, 144 irreducible k-points): 3 s on 16 vCPUs (AMD EPYC).", "r²SCAN single point, 6 runs (spin-polarised): from 12 s (20 atoms, 192 k-points) to 6.6 min (40 atoms, 96 k-points) on 16 vCPUs, summing to 13 min.", "Together these used 3.8 vCPU-hours."]}}